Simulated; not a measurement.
{"formula": "SrV2O6", "space_group": "Pnma", "property": "surface energy and band edges", "of": {"face": "(0 0 1)", "termination": "O, with O at 0.57 Å and VO at 0.89 Å beneath it as cut"}, "method": {"name": "r²SCAN on a slab, with HSE06 for the band edges that are marked so", "program": "dft", "known_error": "In our tests on ten faces, ionisation energies were on average 0.4 eV off in HSE06 and 0.8 in r²SCAN, and up to 1.1 and 1.7 too low (MgO), and seven faces' affinities 0.3 and 0.4 eV off on average, and up to 0.9 and 1.2; the surface energy is untested."}, "notes": ["The band edges are the crystal's own, and leave out the face's states in the gap.", "The cut breaks 17.0 Sr–O (2.58 to 2.91 Å) bonds per nm², for the two new faces together.", "The slab is bare and stoichiometric. A learned potential (PET-OMat) chose its cut and starting positions, from which r²SCAN relaxed it, with its middle held. A reconstruction may have been missed.", "The remaining notes are on the crystal's structure and ground state.", "In our tests on thirteen oxides of pentavalent V, the gap in r²SCAN was from 13% narrower than the measured one to 30% wider, and more often wider."], "values": {"surface_energy_J_per_m2": 0.54, "ionisation_energy_eV": 7.53, "electron_affinity_eV": 4.44, "ionisation_energy_hse06_eV": 8.26, "electron_affinity_hse06_eV": 3.94, "gap_at_face_eV": 2.65, "filled_surface_states_above_valence_top_eV": 0.44, "tensile_surface_stress_averaged_over_directions_N_per_m": 2.4, "outer_atoms_move_out_from_slab_middle_A": {"O": -0.15}}, "structure": {"cell": {"a": 9.689, "b": 3.646, "c": 12.715}, "sites": [["Sr", "4c", 0.1338, 0.25, 0.1175], ["V", "4c", 0.0025, 0.25, 0.6324], ["V", "4c", 0.2427, 0.25, 0.4067], ["O", "4c", 0.0336, 0.25, 0.404], ["O", "4c", 0.1711, 0.25, 0.608], ["O", "4c", 0.2817, 0.25, 0.2842], ["O", "4c", 0.3078, 0.25, 0.9307], ["O", "4c", 0.3927, 0.25, 0.4751], ["O", "4c", 0.4744, 0.25, 0.7401]], "relaxed_in": "r²SCAN", "starting_structure": "a measured one from the Crystallography Open Database", "slab": {"atoms": 72, "thickness_A": 25.4, "surface_cell": {"a": 3.65, "b": 9.69, "gamma": 90.0}}}, "ground_state": {"method": "r²SCAN", "program": "dft", "energy_above_hull_meV_per_atom": 0, "magnetic_order": "none"}, "run_times": {"this_property": ["The learned potential PET-OMat, first guess at the structure, which DFT may not use (36 atoms): 9 s on 4 vCPUs (Intel Xeon).", "The learned potential PET-OMat, screening and relaxations of candidate slabs, 4 runs: from 2.4 min (at most 128 atoms, 1 face) to 16 min (at most 200 atoms, 5 faces) on 16 vCPUs, summing to 29 min.", "r²SCAN relaxation in a fixed cell, 6 runs (cell with vacuum): from 41 s (36 atoms, 10 k-points, 5 steps) to 34 min (180 atoms, 4 k-points, 9 steps) on 16 vCPUs, summing to 66 min.", "r²SCAN single point, 7 runs (cell with vacuum): from 15 s (36 atoms, 18 k-points) to 5.4 min (180 atoms, 6 k-points) on 16 vCPUs, summing to 12 min.", "r²SCAN single point, 4 runs (36 atoms): from 19 s to 36 s (both of those: 36 k-points) on 4 vCPUs (AMD EPYC), summing to 1.9 min.", "r²SCAN single point with band energies, 3 runs (cell with vacuum): from 71 s (72 atoms, 18 k-points, bands at 21 k-points) to 12 min (180 atoms, 6 k-points, bands at 12 k-points) on 16 vCPUs (AMD EPYC), summing to 17 min.", "r²SCAN single point with band energies, 2 runs (36 atoms, bands at 1 k-point): 22 s (12 k-points) and 54 s (24 k-points) on 4 vCPUs (AMD EPYC).", "HSE06 single point with band energies (36 atoms, 12 k-points, bands at 5 k-points): 1.9 min on 16 vCPUs (AMD EPYC).", "HSE06 single point (36 atoms, 8 k-points, cell with vacuum): 5.8 min on 16 vCPUs (AMD EPYC).", "HSE06 single point (108 atoms, 2 k-points, cell with vacuum): 24 min on 32 vCPUs (AMD EPYC).", "Together these used 48 vCPU-hours.", "These runs were for 3 cuts of its faces together."]}}